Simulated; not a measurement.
{"fragment": "CHC", "formula": "C2H", "covered_by": "C*, 4 in the cell, or 3.9 a nm²", "face": "Ir(111)", "about": "Part of a network of reactions for the thermal atomic layer deposition of Ir on itself. The slab was cut from the crystal at rev-vdW-DF2's lattice (a = 3.859 Å), and is 11.1 Å thick, with its lowest 67% of atoms held. In rev-vdW-DF2's tests of this slab with Cl, CO and an adatom, a finer k-mesh than the energies' moved an energy of adsorption by up to 0.02 eV (1.0%), a wider cell (where the site was the same) by 0.05 eV (2.3%), and more held layers by 0.06 eV (2.9%), where the percentages are of those energies' mean size.", "method": "Plane-wave PAW DFT in our DFT code. rev-vdW-DF2 made the structures and vibrations, from starts that learned potentials proposed, and r²SCAN+rVV10, optB88-vdW and RPBE are single points on those structures. optB88-vdW is close kin to rev-vdW-DF2, so their agreement shows little. RPBE has no dispersion, so it binds large fragments too weakly, to the slab and to each other. A star marks what is adsorbed. Energies are electronic, with no zero-point energy unless they say so. PET-MAD ran with D3 dispersion. The slab is Ir96, with its lowest 64 atoms held, in a cell of 1.03 nm² by 27.5 Å, with a dipole correction. Its k-mesh is 2×2 shifted for structures and 3×3 shifted for energies, which are extrapolated from a Gaussian smearing of 0.2 eV. Each energy had a search for lower electronic states. rev-vdW-DF2's also tested for a magnet, and the other methods have spin only where it found one. In a bond or a structure the slab's atoms are marked (s) and the layer's (l), and z is from the slab's highest atom under the layer alone. Atoms count as bonded within 1.22 times the sum of their covalent radii plus 0.1 Å, and hollows of different stacking aren't told apart. Wavenumbers are with the slab held still, so by the reduced mass the stretch of a bond to one of its atoms is too low, by up to about half where that atom is much the lighter. The layer is held still too, so the stretch of a heavy atom's bond to one of its light atoms can be several times too low. The layer's copies are spectators, and whatever the equation names is added to them. Every structure has that same count, which stay whole on the slab but are arranged anew, and its energy is taken against the layer alone, as its own search arranged it, which needn't be the lowest way. What is added can squeeze the spectators into the rest of a small cell, which can cost more than on a wide face at this coverage. Only a metal atom that is added, bare or in a complex, may bond to spectators, and not if one of its ligands is their like. Any other bond to one counts as another species, and so as another step. Whether such a layer would form, or last at a process's temperature, isn't tested here.", "the_layer_alone_in_rev-vdW-DF2": {"copies_by_their_bonds": {"C to 3 Ir": 4}}, "known_errors": ["Against 9 binding energies of H, O and small molecules on Ru, Rh and Ir, derived from measurements, the mean absolute error was 0.33 eV (29% of the mean size) in rev-vdW-DF2, 0.49 (43%) in r²SCAN+rVV10, 0.33 (29%) in optB88-vdW and 0.29 (25%) in RPBE. In rev-vdW-DF2, all of them were too strong. RPBE's error is mostly that of NH₃ and two alkanes, which it binds too weakly or not at all. In rev-vdW-DF2, 7 differences between them of over 0.2 eV (0.61 on average) were 25% off, and 100% had the right sign. So rev-vdW-DF2 missed our pass mark (0.2 eV and 25%, with differences under 50% off and 85% right in sign). Trends between faces are barely tested. No measured case had a halogen, a precursor or a large ligand, or was on Mo or a compound.", "That check is of clean faces. Among spectators only two values were checked, water's binding among O on Ru and CO's barrier to burning among O on Rh (with 0.44 of a layer, against the measured 0.5), and the mean absolute error was 0.18 eV (20% of the mean size) in rev-vdW-DF2, 0.33 (37%) in r²SCAN+rVV10, 0.18 (21%) in optB88-vdW and 0.27 (30%) in RPBE. These are too few for a pass.", "A lower arrangement may exist. A fragment that is no step's reactant has seldom had such a start.", "Of 161 random states and tops on covered faces, a search twice as long from another seed found one lower by over 0.1 eV for 29 (18%), by 1.12 eV at most, and only a higher one for 25. It found one for 1 of the 2 that had none.", "In 14 random cases with no spin in the narrower cells, VASP's r²SCAN+rVV10 gave the saddles' heights over their two ends within 0.008 eV of this program's on average (1.0% of their mean size), and 0.04 eV at worst."], "search": "The learned potential PET-MAD relaxed 72 starts, and then 32 changes to the lowest. Some were set aside, as it bonded to a spectator (13 starts). Another learned potential relaxed the lowest again. DFT relaxed 5 of the proposed structures.", "reaction": "2 CH4(g) → CHC* + 3.5 H2(g)", "its_energy_eV": {"covered": {"rev-vdW-DF2": 3.2, "r²SCAN+rVV10": 3.34, "optB88-vdW": 3.3, "RPBE": 3.93, "range": "0.73 eV, 21% of their mean size (0.14 eV without RPBE)", "signs": "agree"}, "clean": {"rev-vdW-DF2": 2.51, "r²SCAN+rVV10": 2.61, "optB88-vdW": 2.62, "RPBE": 3.21}}, "rise_from_the_clean_face_eV": {"rev-vdW-DF2": 0.69, "r²SCAN+rVV10": 0.73, "optB88-vdW": 0.67, "RPBE": 0.72, "range": "0.06 eV, 9% of their mean size (0.06 eV without RPBE)", "signs": "agree"}, "in_rev-vdW-DF2": {"bonded": "C to 3 Ir; C to 2 Ir", "bonded_on_the_clean_face": "C to 3 Ir; C to 2 Ir", "bonds_to_the_slab_Å": {"C1–Ir(s)": [1.91, 2.22, 2.22], "C2–Ir(s)": [2.15, 2.18]}, "own_bonds_Å": {"C1–C2": 1.34, "C2–H3": 1.08}, "bader_charge_e": -0.37, "bader_charges_e": {"C1": -0.32, "C2": -0.2, "H3": 0.16}, "work_function_eV": {"the_layer_alone": 5.92, "with_it": 5.54}, "wavenumbers_cm-1": "229 274 288 428 534 719 879 1456 3165", "to_the_nearest_spectators_Å": ["C2–C(l) 3.35", "C1–C(l) 3.99", "C1–C(l) 3.99"], "structure_Å": "C1 0.00 0.00 1.35; C2 -1.14 -0.60 1.71; H3 -1.68 -0.90 2.61; Ir(s) -1.67 0.60 0.01; Ir(s) -0.36 -1.75 0.02; Ir(s) 1.18 0.67 0.01; C(l) -4.41 -0.95 1.06; C(l) 2.34 -3.23 1.09; C(l) -1.62 3.64 1.10"}, "run_times": ["a search for a fragment's layers with the learned potential PET-MAD (116 atoms): 1,825 s on 16 vCPUs (AMD EPYC).", "anneals by molecular dynamics, and relaxations with a learned potential, and not DFT (100 atoms): 67 s on one shared H100.", "relaxations with a learned potential, and not DFT, 2 runs (100 to 103 atoms): 1 s each on one shared H100.", "rev-vdW-DF2 relaxation of a slab in our DFT code, 10 runs (100 to 103 atoms): 61 to 286 s each on 16 vCPUs (AMD EPYC, Intel Xeon).", "rev-vdW-DF2 single point on a slab in our DFT code, with a search for lower electronic states, 3 runs (100 to 103 atoms): 84 to 1,352 s each on 16 vCPUs (AMD EPYC, Intel Xeon).", "a search for a fragment's poses with the learned potential PET-MAD (99 atoms): 126 s on 16 vCPUs (AMD EPYC).", "a search for a fragment's poses among spectators with the learned potential PET-MAD (103 atoms): 200 s on 16 vCPUs (AMD EPYC).", "r²SCAN+rVV10 single point on a slab in our DFT code, with a search for lower electronic states, 2 runs (100 to 103 atoms): 222 to 400 s each on 16 vCPUs (AMD EPYC, Intel Xeon).", "optB88-vdW single point on a slab in our DFT code, with a search for lower electronic states, 2 runs (100 to 103 atoms): 59 to 172 s each on 16 vCPUs (AMD EPYC, Intel Xeon).", "RPBE single point on a slab in our DFT code, with a search for lower electronic states, 2 runs (100 to 103 atoms): 48 to 113 s each on 16 vCPUs (AMD EPYC, Intel Xeon).", "rev-vdW-DF2 force constants of an adsorbate by finite differences in our DFT code (103 atoms): 442 s on 16 vCPUs (AMD EPYC)."]}